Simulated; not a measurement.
{"formula": "Cs2Y2PaS6", "space_group": "C2/m", "property": "band gap", "method": {"name": "HSE06, without phonons or spin–orbit coupling", "program": "dft", "known_error": "We have no test on such magnets, and in our tests on four magnetic dioxides of actinides HSE06 missed the measured gap by 0.3 eV on average."}, "notes": ["Spin–orbit coupling, which is left out, splits a partly filled f shell, and may change this gap markedly.", "Coordinates of k are in the reciprocal axes of the conventional cell.", "The remaining notes are on the crystal's structure and ground state.", "Few compounds of Pa have been made, so a missing competing phase is likelier than usual.", "A partly filled 5f shell has several states in r²SCAN, and a calculation can end in one that is up to 0.1 eV per atom above the lowest, with another gap and another ranking of the magnetic orders.", "r²SCAN puts the filled 5f levels of protactinium too high and the empty ones too low, so the real gap may be much wider than r²SCAN's.", "r²SCAN+rVV10 can choose the wrong magnetic order, or give one to a crystal that really has none."], "caution": "The crystal's structure or ground state is in some doubt; see the notes after the results.", "structure": {"cell": {"a": 6.982, "b": 12.099, "c": 8.505, "beta": 106.1}, "sites": [["Cs", "4g", 0, 0.1681, 0], ["Y", "4h", 0, 0.3337, 0.5], ["Pa", "2c", 0, 0, 0.5], ["S", "4i", 0.2707, 0, 0.3204], ["S", "8j", 0.2259, 0.1662, 0.6793]], "relaxed_in": "r²SCAN+rVV10", "starting_structure": "a calculated one from the Alexandria database"}, "values": {"band_gap_eV": 1.96, "gap_type": "direct", "valence_top_at": "zone-boundary point k = (0, 1, 0)", "conduction_bottom_at": "zone-boundary point k = (0, 1, 0)", "least_direct_gap_eV": 1.96, "band_gap_with_spin_orbit_eV": null}, "ground_state": {"method": "r²SCAN+rVV10", "program": "dft", "energy_above_hull_meV_per_atom": 0, "band_gap_eV": 0.64, "band_gap_with_spin_orbit_eV": 0.51, "magnetic_order": "ferromagnetic", "kind_of_order_is_decided_in_this_method": false}, "notes_on_the_results": {"notes": ["Both edges belong to the majority spin.", "HSE06 with spin–orbit coupling isn't set up here for magnets. The change that the coupling makes in r²SCAN+rVV10 would leave a gap of 1.83 eV, but what it does to this partly filled shell there needn't hold in HSE06.", "The remaining notes are on the crystal's structure and ground state.", "The ground state's moments on protactinium are the spins alone, without the orbital moments that spin–orbit coupling brings. The real moments on protactinium, and their order, may be quite different, or they may vanish.", "The magnetic order is undecided, since the lowest states are too close to rank with confidence."]}, "run_times": {"this_property": ["HSE06 single point with band energies, 2 runs (11 atoms, 3×3×3 k-mesh, bands at 5 k-points, spin-polarised): 2.9 to 3.3 min each on 16 vCPUs.", "PBEsol+U single point, 2 runs (11 atoms, 12 k-points, spin-polarised): 9 to 33 s each on 4 vCPUs.", "PBEsol+U search for the lowest filling of the orbitals (11 atoms, 12 k-points, spin-polarised, light settings): 82 s on 4 vCPUs (Intel Xeon).", "Together these used 1.8 vCPU-hours."]}}